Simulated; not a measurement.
{"material": "amorphous Zr₆₄Al₃₆ oxide", "family": "amorphous high-κ oxides", "design": {"base": "Zr", "second": "Al", "second_percent": 36, "third": null, "third_percent": 0, "fourth": null, "fourth_percent": 0, "nitrogen": 0}, "nominal_atomic_percent": {"Al": 12.77, "O": 64.54, "Zr": 22.7}, "method": "One cell of this glass, which learned potentials quenched from the melt and DFT then relaxed. One cell's values scatter about the glass's. Springs kept the hot anions from pairing. So fast a quench leaves more disorder than a real glass has, and the composition may really crystallise or unmix. VASP then calculated the cells in r²SCAN+rVV10 at one k-point, without spin. A cell counts as relaxed if no force is over 0.15 eV/Å. A learned potential proposes how the ions follow a strain or a field, and directions in which it slides are pinned. That can leave one cell's modulus a fifth too high. The moduli are Voigt's averages, an upper bound. Neighbours are counted within 1.32 times the cation's usual distance to its three nearest anions, and their means are over the cations. The mean bond length averages each kind of bond's median. The formation energy is from the elements' crystals and molecules, whose runs had their own cutoff and k-meshes, with no correction. The electrons' responses are plain r²SCAN's. The spectrum is of independent electrons on a finer mesh, with the empty bands raised by HSE06's shift. Tauc's line is fitted where α is 30,000 to 200,000 per cm, and no gap is given where it ends well below the cells' lowest transitions. The index is at 633 nm, from ε∞ in a finite field, with that spectrum's dispersion.", "check_against_measurements": {"summary": "Against measurements on dense films and bulk glasses of oxides and oxynitrides, this method's mean error, and its root-mean-square error in a change, were: density 1% low and 5% (45 cases); Young's modulus 18% low and 21% (29 cases); index 1% high and 3% (34 cases); dielectric constant κ 3% low and 37% (76 cases); Tauc gap 13% low and 23% (31 cases, and 1 with no value). Over amorphous materials of all sorts, they were 1% high and 2% for 50 bond lengths, and 1% high and 13% for 53 coordination numbers. No formation energy or thermal conductivity was compared.", "properties": {"density": {"bar": "met", "least_change_taken_as_resolved": "12%"}, "Young's modulus": {"bar": "missed, with an error in a change of 21% (23% among films), against a bar of 11% and 64% for predicting no change", "least_change_taken_as_resolved": "26%"}, "refractive index": {"bar": "missed, with an error in a change of 4.1% among films, against a bar of 3.5% and 19% for predicting no change", "least_change_taken_as_resolved": "7%"}, "dielectric constant κ": {"bar": "missed, with an error in a change of 37% (45% among films), against a bar of 15% and 90% for predicting no change", "least_change_taken_as_resolved": "57%"}, "Tauc gap": {"bar": "missed, with an error in a change of 23%, against a bar of 9% and 39% for predicting no change", "least_change_taken_as_resolved": "26%"}, "mean bond length": {"bar": "missed, with an error in a change of 2.7% among films, against a bar of 2% and 22% for predicting no change", "least_change_taken_as_resolved": "4%"}, "mean coordination number": {"bar": "missed, with an error in a change of 13% (15% among films), against a bar of 10% and 69% for predicting no change", "least_change_taken_as_resolved": "17%"}}}, "known_limit": "In the comparison with measurements, five of nine films with much La or Zr had a calculated κ of 1.6 to 1.8 times the measured one, though two of LaLuO₃ had a third too little. So a rise in κ that comes from adding either may not be real.", "atoms_in_the_cell": {"Al": 12, "O": 64, "Zr": 23}, "density_g_per_cm3": 4.907, "youngs_modulus_gpa": 142.985, "mean_coordination": 5.8, "mean_bond_length_angstrom": 2.04, "formation_energy_ev_per_atom": -3.514, "bulk_modulus_gpa": 129.23, "shear_modulus_gpa": 54.343, "failures": [], "structure_from_the_learned_potential": {"cubic_cell_side_angstrom": 10.556, "positions_angstrom": {"Al": [[10.349, 7.677, 1.413], [3.42, 4.639, 1.762], [4.325, 7.651, 3.033], [1.184, 6.103, 9.738], [4.091, 7.442, 0.274], [3.373, 1.882, 6.881], [5.037, 5.01, 7.458], [10.552, 0.502, 4.222], [1.93, 9.349, 2.371], [3.774, 9.845, 5.121], [2.439, 4.427, 7.927], [3.775, 5.052, 4.864]], "O": [[4.276, 6.765, 4.565], [6.111, 8.088, 3.452], [3.323, 5.794, 7.35], [0.954, 2.098, 3.946], [10.223, 2.232, 1.725], [5.314, 4.747, 5.751], [9.866, 0.982, 8.401], [4.691, 9.194, 6.495], [8.11, 6.486, 8.722], [7.73, 8.468, 0.101], [9.919, 8.97, 7.693], [0.225, 6.135, 0.661], [2.687, 0.455, 5.812], [4.719, 1.131, 0.216], [7.845, 5.86, 6.059], [5.719, 6.714, 0.129], [1.134, 7.821, 2.577], [8.854, 0.516, 3.599], [6.257, 2.346, 2.882], [1.915, 1.445, 7.962], [6.859, 10.402, 2.143], [7.063, 3.047, 0.27], [6.889, 1.768, 8.254], [3.93, 3.432, 7.997], [8.405, 3.692, 2.623], [8.959, 7.554, 2.477], [7.382, 0.659, 5.855], [3.074, 3.23, 5.402], [1.549, 1.695, 10.396], [10.51, 4.942, 3.562], [9.28, 3.425, 5.402], [7.259, 9.511, 8.368], [4.663, 3.974, 0.678], [2.145, 9.429, 8.5], [7.5, 8.473, 5.572], [1.84, 3.851, 1.825], [3.522, 1.49, 2.832], [9.047, 3.528, 8.043], [10.439, 8.909, 0.189], [8.578, 0.719, 0.22], [0.392, 9.415, 4.958], [2.153, 8.258, 6.25], [4.341, 4.256, 3.281], [5.523, 6.851, 7.45], [6.179, 4.43, 8.685], [1.057, 3.707, 7.106], [0.348, 6.395, 8.227], [2.058, 5.507, 4.79], [5.016, 1.711, 6.106], [4.652, 8.643, 1.516], [9.794, 3.8, 10.303], [6.875, 5.674, 3.465], [5.175, 0.049, 4.152], [3.638, 6.429, 1.819], [0.778, 0.009, 2.682], [3.151, 8.965, 3.659], [4.367, 0.966, 8.342], [1.715, 4.416, 9.499], [10.303, 1.058, 5.944], [2.723, 7.001, 9.769], [10.111, 6.622, 5.362], [2.725, 10.232, 1.08], [7.799, 5.503, 0.904], [4.591, 8.669, 9.357]], "Zr": [[6.37, 4.196, 1.927], [8.708, 1.946, 6.847], [2.886, 0.336, 9.615], [6.001, 0.173, 7.292], [7.226, 9.931, 4.206], [6.496, 7.765, 9.112], [5.433, 2.62, 9.486], [8.673, 5.035, 4.396], [4.858, 0.1, 1.91], [4.695, 2.321, 4.249], [0.946, 3.709, 5.043], [0.36, 2.739, 8.923], [7.185, 7.383, 1.688], [0.931, 10.166, 6.887], [6.254, 6.879, 5.314], [1.192, 7.439, 4.656], [10.287, 4.273, 1.655], [8.231, 1.586, 1.911], [8.045, 4.572, 9.552], [9.401, 7.087, 7.213], [3.431, 7.849, 7.799], [1.642, 1.695, 1.898], [9.093, 9.82, 9.622]]}}, "structure_relaxed_by_dft": {"cubic_cell_side_angstrom": 10.525, "positions_angstrom": {"Al": [[10.26, 7.725, 1.399], [3.356, 4.666, 1.739], [4.361, 7.616, 3.029], [1.184, 6.104, 9.71], [4.133, 7.412, 0.272], [3.39, 1.877, 6.885], [5.021, 4.96, 7.434], [0.019, 0.502, 4.165], [1.918, 9.334, 2.29], [3.684, 9.658, 5.162], [2.418, 4.426, 7.885], [3.767, 5.019, 4.848]], "O": [[4.252, 6.743, 4.553], [6.107, 8.109, 3.582], [3.299, 5.768, 7.254], [0.934, 2.121, 3.962], [10.072, 2.358, 1.769], [5.321, 4.759, 5.723], [9.865, 0.975, 8.361], [4.792, 9.111, 6.469], [8.128, 6.448, 8.694], [7.755, 8.411, 0.103], [9.939, 8.983, 7.649], [0.178, 6.193, 0.631], [2.746, 0.48, 5.781], [4.698, 1.071, 0.242], [7.804, 5.854, 6.075], [5.772, 6.574, 0.129], [1.078, 7.831, 2.573], [8.843, 0.497, 3.583], [6.118, 2.287, 2.835], [1.92, 1.438, 7.941], [6.845, 10.331, 2.17], [7.022, 3.061, 0.303], [6.874, 1.752, 8.283], [3.911, 3.428, 7.976], [8.211, 3.656, 2.739], [8.894, 7.637, 2.504], [7.368, 0.647, 5.854], [3.05, 3.239, 5.396], [1.535, 1.592, 10.414], [10.387, 4.932, 3.549], [9.223, 3.427, 5.415], [7.26, 9.463, 8.34], [4.579, 3.94, 0.657], [2.176, 9.368, 8.417], [7.603, 8.416, 5.615], [1.747, 3.97, 1.815], [3.405, 1.394, 2.736], [9.014, 3.5, 8.037], [10.441, 8.96, 0.19], [8.531, 0.743, 0.216], [0.459, 9.418, 4.918], [2.39, 8.336, 6.046], [4.286, 4.217, 3.249], [5.504, 6.792, 7.472], [6.157, 4.394, 8.66], [1.025, 3.706, 7.091], [0.414, 6.455, 8.171], [2.041, 5.489, 4.717], [5.036, 1.747, 6.101], [4.973, 8.479, 1.511], [9.816, 3.809, 10.249], [6.786, 5.718, 3.412], [5.122, 0.037, 4.163], [3.625, 6.443, 1.809], [0.819, 0.076, 2.587], [3.205, 8.963, 3.521], [4.346, 0.955, 8.33], [1.719, 4.413, 9.467], [10.271, 1.066, 5.899], [2.769, 6.938, 9.729], [10.118, 6.606, 5.36], [2.888, 9.791, 0.927], [7.974, 5.448, 0.97], [4.618, 8.604, 9.345]], "Zr": [[6.277, 4.182, 1.968], [8.678, 1.94, 6.811], [2.895, 0.261, 9.627], [5.983, 0.195, 7.294], [7.227, 9.872, 4.24], [6.521, 7.723, 9.107], [5.389, 2.607, 9.511], [8.565, 5.02, 4.418], [4.826, 0.008, 1.929], [4.561, 2.202, 4.219], [0.903, 3.746, 5.037], [0.376, 2.719, 8.913], [7.115, 7.395, 1.72], [0.945, 10.206, 6.868], [6.198, 6.911, 5.388], [1.206, 7.432, 4.599], [9.957, 4.422, 1.631], [8.127, 1.564, 1.926], [8.021, 4.545, 9.503], [9.369, 7.116, 7.168], [3.439, 7.799, 7.777], [1.529, 1.913, 1.919], [9.07, 9.826, 9.58]]}}, "run_times": ["melt and quench on the learned potential PET-MAD-S 1.6 (with VASP's single points, to correct its pressure), 6 runs (96 to 104 atoms): 3,636 to 10,516 s each on 4 vCPUs (AMD EPYC, Intel Xeon).", "r²SCAN+rVV10 relaxation in VASP, 6 runs (96 to 104 atoms): 202 to 624 s each on 16 vCPUs (AMD EPYC, Intel Xeon).", "r²SCAN response to a field in VASP, 4 runs (96 to 104 atoms): 701 to 1,647 s each on 16 vCPUs (AMD EPYC, Intel Xeon).", "r²SCAN+rVV10 force constants in VASP, 4 runs (96 to 104 atoms): 539 to 858 s each on 16 vCPUs (AMD EPYC).", "r²SCAN+rVV10 elastic constants in VASP, 6 runs (96 to 104 atoms): 562 to 1,683 s each on 16 vCPUs (AMD EPYC, Intel Xeon).", "HSE06 levels in VASP, 4 runs (96 to 104 atoms): 289 to 324 s each on 16 vCPUs (AMD EPYC).", "r²SCAN optical spectrum in VASP, 4 runs (96 to 104 atoms): 446 to 859 s each on 16 vCPUs (AMD EPYC, Intel Xeon)."]}